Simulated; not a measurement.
{"title": "First ligand exchange, on hydroxylated α-Al₂O₃(0001), with 5.1 terminal OH and 5.1 bridging OH per nm²: ZrCl₄ binds at O–H and loses Cl as HCl", "sort": "first ligand exchange", "process": "Steps of this sort occur in a precursor's half-cycle of atomic layer deposition. These molecules and this surface are one of many combinations that were calculated for comparison, and need not be a working process.", "equation": "O–H* + ZrCl₄ → O–ZrCl₃* + HCl", "notation": "A star marks what is bound to the surface.", "surface": "hydroxylated α-Al₂O₃(0001), with 5.1 terminal OH and 5.1 bridging OH per nm²", "molecules": ["ZrCl₄, zirconium tetrachloride", "HCl, hydrogen chloride"], "series": [{"series": "on several surfaces: ZrCl₄ binds at X–H and loses Cl as HCl", "what_changes": "the surface", "here": "hydroxylated α-Al₂O₃(0001), with 5.1 terminal OH and 5.1 bridging OH per nm²"}, {"series": "on hydroxylated α-Al₂O₃(0001), with 5.1 terminal OH and 5.1 bridging OH per nm²: MCl₄ binds at O–H and loses Cl as HCl", "what_changes": "the central atom M", "here": "Zr"}, {"series": "on hydroxylated α-Al₂O₃(0001), with 5.1 terminal OH and 5.1 bridging OH per nm²: ZrL₄ binds at O–H and loses L as HL", "what_changes": "the ligand L", "here": "Cl"}], "method": {"slab": "The slab was cut from the bulk crystal, with 4 Al–O₃–Al layers, of which the lowest is held. Water was split on it, at places that were sought with the learned potential PET-MAD and ranked in r²SCAN+rVV10. Its back has the same ending, which is held too. The cell has r²SCAN+rVV10's own lattice constants. For this record DFT relaxed all but the 56 held atoms of the slab's 182 (Al₅₆H₂₈O₉₈), in a periodic cell of 12.58 by 12.58 Å at 120° (1.37 nm²) that is 27.5 Å high. Any DFT that went into making the slab beforehand, as for its lattice constants, was done in our DFT code, another plane-wave PAW code.", "dft": "Plane-wave PAW DFT in VASP 6.6.1, with a cutoff of 500 eV, the Γ point alone, Gaussian smearing of 0.01 eV and a dipole correction. Each gas is one molecule in a box, at the same cutoff. The PAW datasets are VASP's Al, Cl_h, H_GW, O_GW_new and Zr_sv_GW, whose projectors are applied in real space on slabs. Structures were converged on r²SCAN+rVV10's own forces, to 0.03 eV/Å unless a doubt says otherwise, by our optimiser, in which a learned potential only chooses the next point. Each energy is then a single point from a fresh start, with its total moment held at a whole number. Where a closed shell on a slab had orbitals that polarise easily, or a narrow gap, a start with opposed moments was tried too, and a triplet if that won, if the gap was narrow or, in r²SCAN+rVV10, if one atom had filled and empty levels close together. A molecule with a small gap was tried at other total moments. Other methods began from r²SCAN+rVV10's moments, and on a slab kept an open shell's total. The lowest state is given, and that search can miss a lower one. The values in HSE06-D3(BJ), rev-vdW-DF2 and RPBE are such single points on r²SCAN+rVV10's structures, and not those methods' own minima or saddles. RPBE has no dispersion term, so can put a state that dispersion binds, as it does a large adsorbed molecule, far too high. Short launches in RPBE start each run, seed its spins, and print the charges of r²SCAN+rVV10's orbitals, which they then hold still. Their energies and forces, of which VASP can warn, aren't used.", "search": "Paths were searched with the potential PET-MAD (PET-MAD-S 1.6, learned from r²SCAN without spin), with D3(BJ) added. From 26 choices of reacting atoms it relaxed 259 poses with the bonds half made, tried to climb from 41 of them to saddles, and drove the bonds from 20 other starts, and found 8 paths, repeats included. The choices were of these sorts: at an OH bonded to one Al, with that group's own hydrogen; at an OH bonded to three Al, with that group's own hydrogen; at an OH bonded to three Al, with the proton of a neighbour, an OH bonded to one Al; at an OH bonded to one Al, with the proton of a neighbour, an OH bonded to three Al; at an O atom bonded to three Al, with the proton of a neighbour, an OH bonded to three Al; at an OH bonded to three Al, with that group's own hydrogen, from a start that also touches an O atom bonded to three Al; at an OH bonded to one Al, with that group's own hydrogen, from a start that also touches an O atom bonded to three Al; at an OH bonded to three Al, with that group's own hydrogen, from a start that also touches an OH bonded to one Al. A second learned potential made 161 further searches for saddles and relaxed 200 poses of the adsorbed gas. The path that is given began as the second potential's proposal. 5 of the lowest paths were then tried in DFT. The record gives one that runs downhill from the gas if there is one, and otherwise the lowest, preferring those without side reactions. Each saddle has a negative curvature in DFT, and was followed down on both sides. A lower path, or another reaction altogether, may exist. Any barrier between the gas and the path's start wasn't searched for in DFT.", "zero_point_terms": "They are harmonic, from the vibrations of 11 atoms at and around the reacting bonds, with all the others held. Each is for r²SCAN+rVV10's own states, and needn't suit a method whose value is between others. DFT's are from central differences of 0.03 Å, which soften the turning of an X–H, so that a free H₂'s or HF's reads up to about 200i cm⁻¹. "}, "known_errors": ["This sort of step missed our check against measurements. Against 4 measured apparent activation energies, of silanes with silica's OH and of water with Al–CH₃, with zero-point terms added, r²SCAN+rVV10 was off by 0.27 eV on average (31% of their mean size), and too low in 2. On the same structures the error was 0.26 eV (30%) in HSE06-D3(BJ), 0.28 eV (33%) in rev-vdW-DF2, 0.48 eV (56%) in RPBE. Of 5 differences over 0.3 eV between those cases, r²SCAN+rVV10 had the right sign in 3, and was off by 0.45 eV (55%) on average. One reference was measured in supercritical CO₂, and one is our slope through two measured rates. No barrier of a metal precursor, or on a nitride, was checked. As a rough test of energies, one molecule's ligand exchanges in r²SCAN+rVV10 released this share of a whole cycle's measured heat, which includes the film's condensation: 72% for Al₂O₃. These checks, and any counts of repeated searches, are from calculations in our DFT code, another code. On our DFT code's structures for 81 cases, VASP's barriers and energies differed from that code's by a mean 0.016 eV in r²SCAN+rVV10 (1.4% of their mean size), by 0.009 eV or less in HSE06-D3(BJ) and RPBE (under 1%), and by 0.031 eV in rev-vdW-DF2 (3%). In the 38 quickest of 64 cases that were repeated whole, r²SCAN+rVV10's values differed by a median 0.013 eV (1%). But three of those searches ended with another path or site, and had values up to fourfold, or 1.5 eV, apart.", "In 97 random steps of this kind, searched with one potential, a second search with twice the tries found a path more than 0.1 eV lower, or one with no barrier, in 16, where barriers averaged 0.9 eV. Three slower ones hadn't ended, and neither search can find a mechanism that wasn't among its routes.", "In our DFT code, a finer k-mesh moved barriers and reaction energies by under 0.01 eV on average (under 1%), and by 0.17 eV at most.", "Energies are electronic ones, extrapolated to no smearing, with no zero-point, thermal or entropy terms and no spin–orbit coupling. They hold for this slab and coverage, and the slab's size wasn't varied for this case."], "doubts": ["Some of these results are doubtful; see the notes after them."], "reacting_bonds": {"site_and_mechanism": "at an OH bonded to one Al, with that group's own hydrogen, from a start that also touches an O atom bonded to three Al", "bonds_to_form": ["H181–Cl185", "Zr183–O171"], "bonds_to_break": ["O171–H181"], "pairs_that_the_search_drew_together": ["Zr183–O134"], "bonds_free_to_break_or_stay": ["Zr183–Cl185"]}, "outcome": "Two saddles were found on the path. The path's largest rise is from the adsorbed complex to the products apart.", "values": [{"quantity": "barrier", "definition": "The energy of saddle 1 less that of the adsorbed complex. It's the path's largest rise from a minimum to a later saddle. The path itself starts 0.31 eV above the latter, and no barrier between those two was calculated.", "eV": {"r²SCAN+rVV10": 1.1, "HSE06-D3(BJ)": 1.08, "rev-vdW-DF2": 1.1, "RPBE": 1.47}}, {"quantity": "saddle's energy from the gas", "definition": "The energy of saddle 1 less that of the reactants apart. It's negative where the saddle lies below the gas's level.", "eV": {"r²SCAN+rVV10": -0.83, "HSE06-D3(BJ)": -0.89, "rev-vdW-DF2": -0.57, "RPBE": 1.54}}, {"quantity": "reverse barrier", "definition": "The energy of saddle 1 less that of the path's end. It's the largest such rise on the way back from the path's end.", "eV": {"r²SCAN+rVV10": 0.19, "HSE06-D3(BJ)": 0.21, "rev-vdW-DF2": 0.23, "RPBE": 0.42}}, {"quantity": "largest rise", "definition": "Each method's own largest rise from one state to a later one, between the reactants and the products, among the states that it calculated. In r²SCAN+rVV10 it's from the adsorbed complex to the products apart.", "eV": {"r²SCAN+rVV10": 1.3, "HSE06-D3(BJ)": 1.24, "rev-vdW-DF2": 1.19, "RPBE": 1.54}}, {"quantity": "adsorption energy", "definition": "The energy of the adsorbed complex less that of the reactants apart. It's negative where the gas binds. The value includes a change of the surface's own, in which O150–H165 parted. Only places near the reacting sites were searched.", "eV": {"r²SCAN+rVV10": -1.93, "HSE06-D3(BJ)": -1.97, "rev-vdW-DF2": -1.67, "RPBE": 0.07}}, {"quantity": "reaction energy", "definition": "The energy of the products apart less that of the reactants apart. It's negative where the step releases energy. The surface after was relaxed from this path's end, and may not be in its lowest form.", "eV": {"r²SCAN+rVV10": -0.63, "HSE06-D3(BJ)": -0.73, "rev-vdW-DF2": -0.48, "RPBE": 0.88}}, {"quantity": "reaction energy to the lowest product found", "definition": "The same equation's energy, to the lowest product found, which DFT relaxed from a like state that this or another case had reached on the same face. This case's series take this value. Its route or site, before it relaxed: with a proton also moved between the face's own O atoms, which the equation doesn't show. In it O134 is bonded to Al160, Al127, Al126 and Zr183; O171 is bonded to H167, Al160 and Zr183; Zr183 is bonded to O174, O171, O149, O147, Cl187, Cl184, O134 and Cl186.", "eV": {"r²SCAN+rVV10": -1.4, "HSE06-D3(BJ)": -1.55, "rev-vdW-DF2": -1.21, "RPBE": 0.65}, "agreement": "The slab's 3 methods with dispersion agree on the sign, and span 0.34 eV, or 24% of r²SCAN+rVV10's value. RPBE, without dispersion, has the opposite sign to r²SCAN+rVV10."}, {"quantity": "reaction energy before anything leaves", "definition": "The energy of the path's end less that of the reactants apart.", "eV": {"r²SCAN+rVV10": -1.02, "HSE06-D3(BJ)": -1.1, "rev-vdW-DF2": -0.8, "RPBE": 1.12}}, {"quantity": "desorption energy of what leaves", "definition": "The energy of the products apart less that of the path's end. It includes the surface's relaxation afterwards, and no barrier to it was searched for.", "eV": {"r²SCAN+rVV10": 0.39, "HSE06-D3(BJ)": 0.37, "rev-vdW-DF2": 0.33, "RPBE": -0.24}}], "rate_constants": {"about": "log₁₀ of rates in s⁻¹ over one saddle at one site, by harmonic transition-state theory. Each takes its method's energies, and r²SCAN+rVV10's quantum vibrations of the atoms that the zero-point terms cover, with those under 50 cm⁻¹ raised to that. The spread is that of the methods with dispersion. It isn't the whole error, since tunnelling, other paths, anharmonic motion and the other atoms' entropy are left out. None is given where a barrier is too low for the theory, or from a molecule that the method binds by under 3kT. They haven't been checked against measurements, and aren't rates of growth or etching.", "tables": [{"of": "From the gas over saddle 1. It's for a free site and an ideal gas at 1 Torr, and holds while adsorbed molecules mostly desorb again. None is given where they would mostly fill the site. The products lie above this saddle, so the whole step can be far slower.", "rates": [{"celsius": 400, "log10_per_second": {"r²SCAN+rVV10": null, "HSE06-D3(BJ)": null, "rev-vdW-DF2": 3.0, "RPBE": -12.8}}]}, {"of": "From the adsorbed complex over saddle 1. The molecule can desorb instead, so this doesn't rank gases by how readily they react. The products lie above this saddle, so the whole step can be far slower. ", "rates": [{"log10_per_second": {"RPBE": null}, "spread_in_decades": 0.3}, {"celsius": 200, "log10_per_second": {"r²SCAN+rVV10": 0.4, "HSE06-D3(BJ)": 0.7, "rev-vdW-DF2": 0.5, "RPBE": null}, "spread_in_decades": 0.3}, {"celsius": 300, "log10_per_second": {"r²SCAN+rVV10": 2.4, "rev-vdW-DF2": 2.4, "RPBE": null}, "spread_in_decades": 0.2}, {"celsius": 400, "log10_per_second": {"r²SCAN+rVV10": 3.8, "HSE06-D3(BJ)": 4.0, "rev-vdW-DF2": 3.8, "RPBE": null}, "spread_in_decades": 0.2}]}, {"of": "Backwards from the path's end over saddle 1. The molecule can desorb instead, so this doesn't rank gases by how readily they react.", "rates": [{"log10_per_second": {"r²SCAN+rVV10": 8.6, "HSE06-D3(BJ)": 8.3, "rev-vdW-DF2": 7.9, "RPBE": null}, "spread_in_decades": 0.7}, {"celsius": 200, "log10_per_second": {"r²SCAN+rVV10": 9.2, "HSE06-D3(BJ)": 9.1, "rev-vdW-DF2": 8.8, "RPBE": null}, "spread_in_decades": 0.4}, {"celsius": 300, "log10_per_second": {"r²SCAN+rVV10": 9.7, "HSE06-D3(BJ)": 9.5, "rev-vdW-DF2": 9.3, "RPBE": null}, "spread_in_decades": 0.4}, {"celsius": 400, "log10_per_second": {"r²SCAN+rVV10": 10.0, "HSE06-D3(BJ)": 9.9, "rev-vdW-DF2": 9.6, "RPBE": null}, "spread_in_decades": 0.4}]}]}, "notes": ["HSE06-D3(BJ)'s exact exchange is on VASP's coarser grid (PRECFOCK = Fast). "], "states": {"about": "All of these are r²SCAN+rVV10's, unless a key names another method. An atom's number is its place in the cell, and a bonded neighbour is any atom within about 1.3 times the sum of the covalent radii, which at a saddle can be a mere contact. Energies count from the surface before the step, with any arriving gas far away. An imaginary wavenumber is from DFT's curvature along a direction that the optimiser's model gave, so its size is roughly a lower limit. Stiff vibrations are the harmonic ones above 1300 cm⁻¹, of the atoms around the reacting bonds alone. A slab's gap and edges are those of the whole thin slab at its k-points, surface states and underside included, so they aren't the material's own. Where a molecule has no bound empty level, its LUMO is a state of its box. The dipole is the whole cell's, and is positive where its positive end is on top. Bader's charges are from VASP's smooth valence density, in basins that critic2 found, and in tests lay up to 0.23 e from those of our DFT code (about 6% of Si's, and 10% of H's). ", "in_order": [{"state": "the surface before the step", "is": "a minimum", "lengths_Å": {"O171–H181": 0.96}, "stiff_vibrations_per_cm": [3880], "bonded_neighbours_Å": {"O134": "Al160 1.75, Al127 1.80, Al126 1.87", "O171": "H181 0.96, Al160 1.70", "H181": "O171 0.96"}, "bader_charges_e": {"O134": -1.65, "O171": -1.45, "H181": 0.63}, "gap_eV": {"r²SCAN+rVV10": 5.72, "HSE06-D3(BJ)": 6.73}, "band_edges_from_the_vacuum_eV": {"r²SCAN+rVV10": {"highest_filled": -7.48, "lowest_empty": -1.76}, "HSE06-D3(BJ)": {"highest_filled": -8.36, "lowest_empty": -1.63}}, "dipole_e_Å": -0.02}, {"state": "the arriving gas", "is": "a molecule of ZrCl₄", "lengths_Å": {"Zr183–Cl185": 2.32}, "bonded_neighbours_Å": {"Zr183": "Cl186 2.32, Cl185 2.32, Cl184 2.32, Cl187 2.32", "Cl185": "Zr183 2.32"}, "bader_charges_e": {"Zr183": 2.34, "Cl185": -0.59}, "homo_lumo_gap_eV": {"r²SCAN+rVV10": 5.3, "HSE06-D3(BJ)": 6.2}}, {"state": "the adsorbed complex", "is": "a minimum off the path, the lowest that was found with the gas whole, which may lie at another site", "energy_eV": -1.93, "lengths_Å": {"Zr183–Cl185": 2.39, "Zr183–O171": 2.3, "Zr183–O170": 2.31}, "stiff_vibrations_per_cm": [3745], "bonded_neighbours_Å": {"O170": "H177 0.97, Al155 1.78, Zr183 2.31", "O171": "H181 0.97, Al160 1.77, Zr183 2.30", "Zr183": "O171 2.30, O170 2.31, Cl186 2.38, Cl185 2.39, Cl184 2.42, Cl187 2.50", "Cl185": "Zr183 2.39"}, "bader_charges_e": {"O170": -1.45, "O171": -1.45, "Zr183": 2.5, "Cl185": -0.61, "sum over the atoms from the gas": -0.09}, "gap_eV": {"r²SCAN+rVV10": 3.68, "HSE06-D3(BJ)": 4.91}, "dipole_e_Å": -0.04, "other_bonds_since_the_reactants": "Al161–Cl187, H165–O173 and O170–Zr183 formed, and O150–H165 parted"}, {"state": "the path's start", "is": "a minimum", "energy_eV": -1.62, "lengths_Å": {"H181–Cl185": 2.47, "Zr183–O171": 2.36, "O171–H181": 0.97, "Zr183–O134": 3.75, "Zr183–Cl185": 2.38}, "other_bonds_since_the_reactants": "O175–Zr183 formed"}, {"state": "saddle 1", "is": "a saddle", "energy_eV": -0.83, "lengths_Å": {"H181–Cl185": 1.86, "Zr183–O171": 2.09, "O171–H181": 1.02, "Zr183–O134": 3.04, "Zr183–Cl185": 3.33}, "angles_deg": {"O171–H181–Cl185": 145, "Zr183–Cl185–H181": 48, "H181–O171–Zr183": 101, "Cl185–Zr183–O171": 55}, "stiff_vibrations_per_cm": [2685], "bonded_neighbours_Å": {"O134": "Al160 1.75, Al127 1.85, Al126 1.94", "O171": "H181 1.02, Al160 1.79, Zr183 2.09", "H181": "O171 1.02", "Zr183": "O171 2.09, O175 2.26, Cl187 2.30, Cl186 2.43, Cl184 2.49", "Cl185": "none"}, "bader_charges_e": {"O134": -1.65, "O171": -1.42, "H181": 0.65, "Zr183": 2.49, "Cl185": -0.73}, "gap_eV": {"r²SCAN+rVV10": 3.21, "HSE06-D3(BJ)": 4.22}, "dipole_e_Å": -0.14, "other_bonds_since_the_reactants": "O175–Zr183 formed"}, {"state": "intermediate 1", "is": "a minimum", "energy_eV": -1.03, "lengths_Å": {"H181–Cl185": 1.77, "Zr183–O171": 2.04, "O171–H181": 1.06, "Zr183–O134": 3.07, "Zr183–Cl185": 4.32}, "other_bonds_since_the_reactants": "O175–Zr183 formed"}, {"state": "saddle 2", "is": "a saddle", "energy_eV": -0.99, "lengths_Å": {"H181–Cl185": 1.47, "Zr183–O171": 1.97, "O171–H181": 1.29, "Zr183–O134": 3.13, "Zr183–Cl185": 4.2}, "angles_deg": {"O171–H181–Cl185": 166, "Zr183–Cl185–H181": 20, "H181–O171–Zr183": 121, "Cl185–Zr183–O171": 32}, "imaginary_wavenumber_per_cm": 236, "bonded_neighbours_Å": {"O134": "Al160 1.74, Al127 1.84, Al126 1.90", "O171": "Al160 1.79, Zr183 1.97", "H181": "Cl185 1.47", "Zr183": "O171 1.97, O175 2.25, Cl187 2.32, Cl186 2.43, Cl184 2.47", "Cl185": "H181 1.47"}, "bader_charges_e": {"O134": -1.65, "O171": -1.36, "H181": 0.51, "Zr183": 2.49, "Cl185": -0.58}, "gap_eV": {"r²SCAN+rVV10": 3.56, "HSE06-D3(BJ)": 4.76}, "dipole_e_Å": 0.02, "other_bonds_since_the_reactants": "O175–Zr183 formed"}, {"state": "the path's end", "is": "a minimum", "energy_eV": -1.02, "lengths_Å": {"H181–Cl185": 1.33, "Zr183–O171": 1.93, "O171–H181": 1.64, "Zr183–O134": 3.18, "Zr183–Cl185": 4.35}, "stiff_vibrations_per_cm": [2263], "bonded_neighbours_Å": {"O134": "Al160 1.75, Al127 1.83, Al126 1.89", "O171": "Al160 1.77, Zr183 1.93", "H181": "Cl185 1.33", "Zr183": "O171 1.93, O175 2.27, Cl187 2.33, Cl186 2.45, Cl184 2.48", "Cl185": "H181 1.33"}, "bader_charges_e": {"O134": -1.65, "O171": -1.36, "H181": 0.42, "Zr183": 2.48, "Cl185": -0.44}, "gap_eV": {"r²SCAN+rVV10": 3.77, "HSE06-D3(BJ)": 4.99}, "dipole_e_Å": 0.01, "other_bonds_since_the_reactants": "O175–Zr183 formed"}, {"state": "the surface after the step", "is": "a minimum", "lengths_Å": {"Zr183–O171": 1.89, "Zr183–O134": 3.23}, "bonded_neighbours_Å": {"O134": "Al160 1.75, Al127 1.82, Al126 1.88", "O171": "Al160 1.75, Zr183 1.89", "Zr183": "O171 1.89, O175 2.31, Cl187 2.34, Cl186 2.47, Cl184 2.50"}, "bader_charges_e": {"O134": -1.65, "O171": -1.34, "Zr183": 2.47}, "gap_eV": {"r²SCAN+rVV10": 4.05, "HSE06-D3(BJ)": 5.27}, "band_edges_from_the_vacuum_eV": {"r²SCAN+rVV10": {"highest_filled": -7.53, "lowest_empty": -3.48}, "HSE06-D3(BJ)": {"highest_filled": -8.42, "lowest_empty": -3.15}}, "dipole_e_Å": -0.12, "other_bonds_since_the_reactants": "O175–Zr183 formed"}, {"state": "the leaving gas", "is": "a molecule of HCl", "lengths_Å": {"H181–Cl185": 1.28}, "stiff_vibrations_per_cm": [2970], "bonded_neighbours_Å": {"H181": "Cl185 1.28", "Cl185": "H181 1.28"}, "bader_charges_e": {"H181": 0.28, "Cl185": -0.28}, "homo_lumo_gap_eV": {"r²SCAN+rVV10": 7.8, "HSE06-D3(BJ)": 8.31}}]}, "structures": {"about": "Positions in Å of the reacting groups and the atoms that hold them, with the vacuum along +z. The slab is periodic in its plane, so two bonded atoms may be printed a cell apart. The minima and saddles are r²SCAN+rVV10's.", "the path's start": "Al126 -3.63 11.42 14.18; Al127 -6.26 10.81 14.53; O134 -4.69 10.46 15.38; Al160 -4.37 8.91 16.09; O171 -4.54 9.31 17.80; O175 -5.03 13.24 17.76; H181 -4.39 8.66 18.50; Zr183 -4.80 11.30 19.04; Cl184 -7.17 11.28 18.40; Cl185 -4.83 9.63 20.73; Cl186 -2.43 11.52 18.52; Cl187 -4.90 12.96 20.73", "saddle 1": "Al126 -3.62 11.43 14.20; Al127 -6.27 10.82 14.54; O134 -4.72 10.48 15.49; Al160 -4.35 8.85 16.02; O171 -4.42 9.14 17.79; O175 -5.14 13.14 17.74; H181 -5.11 8.51 18.22; Zr183 -5.09 11.00 18.46; Cl184 -7.48 11.70 18.34; Cl185 -6.91 8.21 18.51; Cl186 -2.74 11.58 18.45; Cl187 -5.16 10.85 20.76", "saddle 2": "Al126 -3.62 11.43 14.18; Al127 -6.27 10.82 14.53; O134 -4.69 10.49 15.44; Al160 -4.39 8.89 16.06; O171 -4.68 9.26 17.78; O175 -5.07 13.19 17.74; H181 -5.36 8.28 18.27; Zr183 -4.86 11.09 18.51; Cl184 -7.30 11.48 18.41; Cl185 -6.24 7.12 18.48; Cl186 -2.48 11.60 18.44; Cl187 -4.92 10.83 20.81", "the path's end": "Al126 -3.62 11.43 14.18; Al127 -6.26 10.81 14.53; O134 -4.69 10.48 15.41; Al160 -4.37 8.90 16.08; O171 -4.56 9.33 17.79; O175 -5.07 13.20 17.74; H181 -5.26 8.02 18.51; Zr183 -4.78 11.09 18.53; Cl184 -7.24 11.42 18.43; Cl185 -5.98 6.92 18.63; Cl186 -2.42 11.72 18.41; Cl187 -4.81 10.81 20.84"}, "notes_on_the_results": {"doubts": ["By the adsorbed complex, O150–H165 parted too. The equation doesn't show that, and the energies include it.", "This path's product lies 0.8 eV above the lowest that was found in r²SCAN+rVV10, so the rise to it is this path's alone, and the step's may be far lower."]}, "run_times": ["search for the step's paths with the learned potential PET-MAD and D3(BJ) (187 atoms): 17,986 s on 16 vCPUs (AMD EPYC).", "first guesses at the step's saddles with the learned potential PET-MAD and D3(BJ) (187 atoms): 922 s on 16 vCPUs (AMD EPYC).", "searches for saddles and their ends with a learned potential, and not DFT, 3 runs (187 atoms): 21 to 422 s each on one shared H100.", "turning groups about their bonds, with no energies: 4 s on 4 vCPUs (Intel Xeon).", "relaxations with a learned potential, and not DFT, 2 runs (185 to 187 atoms): 37 to 73 s each on one shared H100.", "checks of the proposed structures with the learned potential PET-MAD and D3(BJ), 2 runs (187 atoms): 48 to 970 s each on 8 vCPUs (AMD EPYC, Intel Xeon).", "r²SCAN+rVV10 relaxation in VASP, with the learned potential PET-MAD choosing the steps, 12 runs (182 to 187 atoms): 527 to 1,540 s each on 32 vCPUs (AMD EPYC, Intel Xeon).", "r²SCAN+rVV10 single point in VASP, after a rough start in RPBE, 17 runs (182 to 187 atoms): 355 to 744 s each on 32 vCPUs (AMD EPYC, Intel Xeon).", "r²SCAN+rVV10 relaxation of a molecule in VASP, with the learned potential PET-MAD choosing the steps, 2 runs (2 to 5 atoms): 68 to 318 s each on 8 vCPUs (AMD EPYC, Intel Xeon).", "r²SCAN+rVV10 single point of a molecule in VASP, after a rough start in RPBE, 2 runs (2 to 5 atoms): 102 to 165 s each on 8 vCPUs (AMD EPYC).", "r²SCAN+rVV10 search for saddles and their ends in VASP, with the learned potential PET-MAD choosing the steps (187 atoms): 17,097 s on 32 vCPUs (AMD EPYC).", "search for the lowest product with the learned potential PET-MAD and D3(BJ) (187 atoms): 601 s on 16 vCPUs (Intel Xeon).", "relaxations with the learned potential PET-MAD and D3(BJ) (185 atoms): 234 s on 16 vCPUs (Intel Xeon).", "rev-vdW-DF2 single point in VASP, after a rough start in RPBE, 7 runs (182 to 187 atoms): 296 to 616 s each on 16 vCPUs (AMD EPYC, Intel Xeon).", "RPBE single point in VASP, after a rough start in RPBE, 7 runs (182 to 187 atoms): 324 to 544 s each on 16 vCPUs (AMD EPYC, Intel Xeon).", "HSE06-D3(BJ) single point in VASP, after a rough start in RPBE, 7 runs (182 to 187 atoms): 818 to 1,693 s each on 32 vCPUs (AMD EPYC, Intel Xeon).", "rev-vdW-DF2 single point of a molecule in VASP, after a rough start in RPBE, 2 runs (2 to 5 atoms): 29 to 103 s each on 8 vCPUs (AMD EPYC).", "RPBE single point of a molecule in VASP, after a rough start in RPBE, 2 runs (2 to 5 atoms): 14 to 34 s each on 8 vCPUs (AMD EPYC).", "HSE06-D3(BJ) single point of a molecule in VASP, after a rough start in RPBE, 2 runs (2 to 5 atoms): 21 to 48 s each on 8 vCPUs (AMD EPYC).", "r²SCAN+rVV10 force constants by finite differences in VASP, 6 runs (182 to 187 atoms): 3,988 to 13,924 s each on 32 vCPUs (AMD EPYC, Intel Xeon).", "r²SCAN+rVV10 force constants by finite differences in VASP, 2 runs (2 to 5 atoms): 216 to 1,954 s each on 8 vCPUs (AMD EPYC)."]}